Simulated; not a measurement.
{"formula": "Mg2ScCr3S8", "space_group": "R-3m", "property": "band gap", "method": {"name": "HSE06, without phonons or spin–orbit coupling", "program": "dft", "known_error": "In our tests on 44 magnetic insulators of 3d metals, HSE06 missed the measured gap, mostly an edge of absorption, by 0.7 eV on average, and was usually too wide."}, "notes": ["Whether the gap is direct is judged in the zone of the magnetic cell, which is twice as large as the crystal's primitive cell and folds its bands.", "HSE06 can open a false gap in a magnetic chalcogenide, pnictide or intermetallic compound of V, Cr, Fe, Co or Ni that is really a metal, or make a real gap far too wide: in one of our tests three times the measured one.", "Excitations within a partly filled d shell can absorb light far below this gap.", "The remaining notes are on the crystal's structure and ground state.", "r²SCAN can choose the wrong magnetic order, or give one to a crystal that really has none."], "structure": {"cell": {"a": 7.28, "c": 17.864}, "sites": [["Mg", "6c", 0, 0, 0.3756], ["Sc", "3a", 0, 0, 0], ["Cr", "9d", 0.5, 0, 0.5], ["S", "6c", 0, 0, 0.2374], ["S", "18h", 0.1549, 0.8451, 0.0919]], "relaxed_in": "r²SCAN", "starting_structure": "a calculated one from the Materials Project"}, "values": {"band_gap_eV": 2.63, "gap_type": "indirect", "least_direct_gap_eV": 2.89}, "ground_state": {"method": "r²SCAN", "program": "dft", "energy_above_hull_meV_per_atom": 21, "band_gap_eV": 1.87, "magnetic_order": "antiferromagnetic"}, "run_times": {"this_property": ["HSE06 single point with band energies (28 atoms, 16 k-points, bands at 4 k-points, spin-polarised): 80 s on 16 vCPUs (AMD EPYC)."]}}